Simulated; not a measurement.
{"formula": "AcMg3Bi3", "space_group": "R-3", "property": "Bader charges", "method": {"name": "r²SCAN+rVV10, with Bader's analysis of the density", "program": "our DFT code", "known_error": "In our tests on over 100 crystals, our DFT code's and VASP's mean charges of an element differed by 0.01 e in the median, and by about 0.3 e at most, in perchlorates, where our DFT code's match a calculation with all the electrons."}, "notes": ["A Bader charge is not an oxidation state: in a salt it's usually smaller, and in an alloy it also counts how the atoms share the space.", "Our own script averages the atoms' charges, and gives any maximum of the density on a bond between two like atoms of a non-metal or metalloid to those atoms.", "The values leave out spin–orbit coupling.", "The remaining notes are on the crystal's structure and ground state.", "Without spin–orbit coupling, the gap in r²SCAN+rVV10 of a compound of Pb, Bi or Po can be far wider than the real one, as it is in PbTe and Bi₂Te₃.", "With spin–orbit coupling a gap in r²SCAN+rVV10 is usually too narrow, so it needn't be nearer the real one than the gap without."], "values": {"mean_charges_e": {"Ac": 1.74, "Mg": 1.51, "Bi": -2.09}, "mean_basin_volumes_Å3": {"Ac": 28.8, "Mg": 8.5, "Bi": 60.0}}, "structure": {"cell": {"a": 8.303, "c": 23.657}, "sites": [["Ac", "6c", 0, 0, 0.1664], ["Mg", "18f", 0.0019, 0.3356, 0.6247], ["Bi", "18f", 0.0012, 0.33, 0.4169]], "relaxed_in": "r²SCAN+rVV10", "starting_structure": "a calculated one from the Open Quantum Materials Database"}, "ground_state": {"method": "r²SCAN+rVV10", "program": "our DFT code", "energy_above_hull_meV_per_atom": 0, "magnetic_order": "none"}, "run_times": {"this_property": ["Our DFT code, r²SCAN+rVV10 single point with Bader charges (14 atoms, 98 k-points): 14 s on 16 vCPUs (AMD EPYC)."]}}